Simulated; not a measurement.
{"about": "The threshold displacement energy is the least kinetic energy that one atom of a crystal has to be given for a defect to be left behind. It decides which ions and electrons damage the crystal in plasma etching, ion implantation and electron microscopy, and it depends strongly on the direction of the kick.", "case": "N, bonded to 3 B, in BN (hexagonal BN structure), kicked in one direction (random direction 1, along [1 −0.55 −0.45 −0.43], 45° from pointing at a bonded neighbour)", "series": ["Displacing N, bonded to 3 B, in BN (hexagonal BN structure), as the kick's direction (indexed in hexagonal axes) changes", "Displacing an atom X, bonded to 3 A, in crystals AX of the hexagonal BN structure, with the kick's direction fixed (random direction 1, along [1 −0.55 −0.45 −0.43], 45° from pointing at a bonded neighbour), as the crystal changes"], "method": "Born–Oppenheimer molecular dynamics in r²SCAN, in VASP (plane waves to 400 eV, the PAW files B_GW, N_GW_new, the Γ point alone, no spin, and Gaussian smearing of 0.1 eV), in a cell of 192 atoms at the lattice constants of r²SCAN+rVV10. One atom of the relaxed crystal is given the kick, and our own velocity Verlet integrator moves the atoms on VASP's forces. Friction on the half of the atoms that lie farthest from the kick stands in for the rest of the crystal. A trajectory ends once every atom is back on a site of its own element, though not necessarily its first one, or once the damage has stopped changing. What is left is then relaxed, and counts as damage if an atom is still out of place and the cell lies over 0.5 eV above the perfect one. The kick is raised in strides of 20%, or more while no atom gets far, and the first stride that leaves damage is halved. Where an atom first went over 1.8 bonds and came back, at under two thirds of the threshold, the kicks 9.5% on either side are tried too. This is the bulk crystal, in which the next layer stops an atom that would leave a monolayer.", "limits": "The nuclei are classical and start at rest, with no thermal or zero-point motion, which would blur the threshold. The electrons stay in their lowest state without spin, so excited states and doping play no part. The cell as a whole is neutral, though a vacancy and an interstitial in it can take opposite charges. Damage counts as lasting if it's still there at the end, however small the barrier to its healing, so much of it may not survive at room temperature. A stronger kick doesn't always leave more damage, and a narrow window of damage can be missed between the kicks that were tried, or below them.", "tests_of_the_method": "The cell's size, the friction and the rules for ending a trajectory were tested without DFT, on 180 thresholds in eight classical models of Si, diamond, SiC, GaN, CdTe, quartz and MgO, against longer runs in cells of about 4,000 atoms with no friction, and with the damage relaxed in both. Of the thresholds for any damage, 60% were the same and 86% within 20%, but 8% differed by over a factor of 1.5, and those for a vacancy and an interstitial did about as well. In the same models a search in steps of 9.5% found a lower window of damage in a tenth of the cases, a median 30% lower. The PAW files' errors at short range are from two free atoms' energy in r²SCAN, in VASP at 400 eV, less that with all electrons, in PySCF. Of 24 relaxed vacancy–interstitial pairs that were drawn at random (in Al2O3, AlN, GaAs, Ge, MgO, Si3N4, SiC, SiGe, SiO2), and run for 0.5 ps at about 250 K, 24 lasted. ", "lab_check": "In crystals of this sort these thresholds haven't been checked against measurements. In oxides, the same method's least thresholds for O came out 60% and 72% under two measured ones.", "crystal_in_r²SCAN": {"name": "BN (hexagonal BN structure)", "axes_in_which_directions_are_indexed_Å": {"a": [2.498, 0.0, 0.0], "b": [-1.249, 2.164, 0.0], "c": [0.0, 0.0, 6.498]}, "volume_per_atom_Å³": 8.78, "masses_Da": {"B": 10.81, "N": 14.01}, "shortest_distance_between_the_supercell's_images_Å": 13.0, "the_struck_atom's_bonds_Å": {"B": [1.44, 1.44, 1.44]}, "note": "The cell, and so its axes and volume, are r²SCAN+rVV10's.", "the_struck_atom's_Bader_charge": -2.21, "mean_Bader_charges": {"B": 2.21, "N": -2.22}}, "direction": {"name": "random direction 1, along [1 −0.55 −0.45 −0.43], 45° from pointing at a bonded neighbour", "unit_vector": [0.8, -0.043, -0.599], "atoms_near_its_line": [{"element": "B", "ahead_Å": 1.03, "aside_Å": 1.01}, {"element": "B", "ahead_Å": 3.94, "aside_Å": 1.12}, {"element": "N", "ahead_Å": 4.97, "aside_Å": 0.62}]}, "threshold_displacement_energy_in_r²SCAN": {"for_any_lasting_damage": {"eV": 23.7, "between_eV": [22.6, 24.8]}, "for_a_vacancy_and_an_interstitial": {"eV": 23.7, "between_eV": [22.6, 24.8]}, "about": "Each is the middle of the two kicks that it lies between. The second needs an empty site: one that is left over when as many sites as possible are each given an atom of their own, within 0.8 of their shortest bond, or 0.65 for an atom of another element that has a nearer site. The second is usually sought up to three times the first, or 153 eV. The first also counts switched bonds and swapped atoms, if they cost over 0.5 eV. Either counts damage among any of the crystal's elements, and not only the struck one."}, "kicks_tried_in_r²SCAN": [{"kick_eV": 11.9, "outcome": "no damage: the crystal healed", "farthest_move_of_the_struck_atom_Å": 1.31, "most_kinetic_energy_of_another_atom_eV": 1.2, "fs": 62, "steps": 34, "drift_in_energy_as_percent_of_the_kick": 1.1}, {"kick_eV": 14.3, "outcome": "no damage: the crystal healed", "farthest_move_of_the_struck_atom_Å": 1.51, "most_kinetic_energy_of_another_atom_eV": 1.3, "fs": 65, "steps": 38, "drift_in_energy_as_percent_of_the_kick": 0.4}, {"kick_eV": 17.2, "outcome": "no damage: the crystal healed", "farthest_move_of_the_struck_atom_Å": 1.74, "most_kinetic_energy_of_another_atom_eV": 1.5, "fs": 64, "steps": 41, "drift_in_energy_as_percent_of_the_kick": -0.2}, {"kick_eV": 20.6, "outcome": "no damage: the crystal healed", "farthest_move_of_the_struck_atom_Å": 2.05, "most_kinetic_energy_of_another_atom_eV": 1.7, "fs": 103, "steps": 65, "drift_in_energy_as_percent_of_the_kick": -0.3}, {"kick_eV": 22.6, "outcome": "no damage: the crystal healed", "farthest_move_of_the_struck_atom_Å": 2.35, "most_kinetic_energy_of_another_atom_eV": 1.7, "fs": 120, "steps": 73, "drift_in_energy_as_percent_of_the_kick": -0.2}, {"kick_eV": 24.8, "outcome": "damage (empty sites: 1 N; atoms between sites or sharing one: 1 N; atoms that are shifted, but keep their neighbours: 1 B)", "farthest_move_of_the_struck_atom_Å": 3.02, "most_kinetic_energy_of_another_atom_eV": 1.8, "stored_energy_eV": 9.34, "fs": 192, "steps": 89, "drift_in_energy_as_percent_of_the_kick": -0.2}], "course_of_the_weakest_damaging_kick_in_r²SCAN": {"kick_eV": 24.8, "columns": ["fs", "the struck atom's distance from its site, Å", "its kinetic energy, eV", "the cell's potential energy, eV"], "rows": [[2.43, 0.44, 21.09, 3.62], [3.67, 0.64, 17.91, 6.3], [5.65, 0.93, 14.8, 7.99], [7.88, 1.22, 12.5, 9.89], [12.05, 1.69, 8.24, 13.94], [17.11, 2.14, 5.34, 16.31], [26.42, 2.71, 2.03, 18.48], [39.91, 2.76, 1.94, 16.67], [59.09, 2.76, 0.23, 18.19], [87.46, 2.94, 0.17, 16.88], [130.4, 2.71, 0.12, 15.29]], "highest_potential_energy": {"eV": 18.49, "as_percent_of_the_kick": 75, "fs": 53.3, "the_struck_atom's_distance_from_its_site_Å": 2.69}, "most_kinetic_energy_of_another_atom": {"element": "B", "eV": 1.81, "fs": 6.4}, "closest_approaches_Å": {"B–B": 2.02, "B–N": 1.15, "N–N": 1.39}, "error_of_the_PAW_files_for_two_free_atoms_that_close_as_percent_of_the_kick": {"B–N": -0.1, "N–N": 0.1}}, "what_it_leaves_in_r²SCAN": {"kick_eV": 24.8, "the_struck_atom_ends": "between sites, 2.5 Å from its start", "empty_sites": [{"element": "N", "from_the_struck_atom's_site_Å": 0.0}], "atoms_out_of_place": 2, "those_atoms": [{"atom": "the struck N (number 2)", "moved_Å": 2.51, "nearest_site": "N", "from_that_site_Å": 1.5, "from_the_nearest_empty_site_or_its_periodic_image_Å": 2.51, "neighbours_Å": [["B", 1.41], ["B", 1.47], ["N", 1.51]]}, {"atom": "another B (number 1)", "moved_Å": 0.74, "nearest_site": "B", "from_that_site_Å": 0.74, "from_the_nearest_empty_site_or_its_periodic_image_Å": 1.98, "neighbours_Å": [["N", 1.41], ["N", 1.44], ["N", 1.46]], "note": "It keeps the neighbours that it started with."}], "atoms_that_took_a_like_atom's_site": 0, "stored_energy_eV": 9.34, "stored_as_percent_of_the_kick": 38}, "energies_by_method": {"about": "Single points in VASP, without spin, on the r²SCAN structures from the kick of 24.8 eV, each less the perfect cell's energy in the same method. They show how far the methods agree on the energies behind the threshold, and aren't thresholds themselves.", "potential_energy_of_its_highest_frame": {"r²SCAN": {"eV": 18.49}, "PBEsol": {"eV": 17.06, "percent_over_r²SCAN": -7.8}, "RPBE": {"eV": 17.08, "percent_over_r²SCAN": -7.7}, "HSE06": {"eV": 19.31, "percent_over_r²SCAN": 4.4}, "with_other_settings": {"r²SCAN on four k-points": {"eV": 18.55, "percent_over_r²SCAN": 0.3}}, "the_methods_agree_on_its_sign": true}, "energy_stored_in_the_relaxed_damage": {"r²SCAN": {"eV": 9.34}, "PBEsol": {"eV": 8.77, "percent_over_r²SCAN": -6.1}, "RPBE": {"eV": 8.9, "percent_over_r²SCAN": -4.8}, "HSE06": {"eV": 9.43, "percent_over_r²SCAN": 0.9}, "with_other_settings": {"r²SCAN on four k-points": {"eV": 9.36, "percent_over_r²SCAN": 0.2}}, "the_methods_agree_on_its_sign": true}, "spin": "In r²SCAN, a start from parallel moments on the atoms around the damage finds no lower state with spin."}, "projectiles_from_r²SCAN's_threshold_for_any_damage": {"about": "The least energy with which each could hand a free atom of this element 23.7 eV, in one head-on collision. These aren't a real ion's thresholds: it loses energy on its way in and pushes on several atoms at once, but in a compound can hand on more by way of another element's atom.", "ions_eV": {"H": 94.6, "He": 34.3, "B": 24.1, "F": 24.3, "Ar": 30.8, "As": 44.6, "Xe": 68.0}, "electron_keV": 134.0}, "structures": {"about": "Lengths are in Å, positions are Cartesian, and atoms are counted from 0.", "primitive_cell": {"symbols": ["B", "B", "N", "N"], "cell": [[2.4985, 0.0, 0.0], [-1.2492, 2.1637, 0.0], [0.0, 0.0, 6.4979]], "positions": [[0.0, 1.4425, 1.6245], [1.2492, 0.7212, 4.8734], [0.0, 1.4425, 4.8734], [1.2492, 0.7212, 1.6245]]}, "struck_atom_of_the_primitive_cell": 2, "supercell_in_primitive_vectors": [[0, 0, 2], [5, 4, 1], [-1, 4, 1]], "struck_atom_of_the_supercell": {"number": 2, "starts_at": [0.0, 1.442, 4.873]}, "supercell_after_the_kick_of_24.8_eV": {"symbols": ["B", "B", "N", "N", "B", "B", "N", "N", "B", "B", "N", "N", "B", "B", "N", "N", "B", "B", "N", "N", "B", "B", "N", "N", "B", "B", "N", "N", "B", "B", "N", "N", "B", "B", "N", "N", "B", "B", "N", "N", "B", "B", "N", "N", "B", "B", "N", "N", "B", "B", "N", "N", "B", "B", "N", "N", "B", "B", "N", "N", "B", "B", "N", "N", "B", "B", "N", "N", "B", "B", "N", "N", "B", "B", "N", "N", "B", "B", "N", "N", "B", "B", "N", "N", "B", "B", "N", "N", "B", "B", "N", "N", "B", "B", "N", "N", "B", "B", "N", "N", "B", "B", "N", "N", "B", "B", "N", "N", "B", "B", "N", "N", "B", "B", "N", "N", "B", "B", "N", "N", "B", "B", "N", "N", "B", "B", "N", "N", "B", "B", "N", "N", "B", "B", "N", "N", "B", "B", "N", "N", "B", "B", "N", "N", "B", "B", "N", "N", "B", "B", "N", "N", "B", "B", "N", "N", "B", "B", "N", "N", "B", "B", "N", "N", "B", "B", "N", "N", "B", "B", "N", "N", "B", "B", "N", "N", "B", "B", "N", "N", "B", "B", "N", "N", "B", "B", "N", "N", "B", "B", "N", "N"], "cell": [[0.0, 0.0, 12.9958], [7.4954, 8.6549, 6.4979], [-7.4954, 8.6549, 6.4979]], "positions": [[-0.09, 1.46, 1.52], [1.69, 0.59, 4.29], [1.66, 1.16, 3.01], [1.15, 0.68, 1.67], [-0.02, 1.45, 8.14], [1.34, 0.72, 11.35], [0.08, 1.43, 11.35], [1.23, 0.73, 8.15], [-1.27, 3.61, 8.13], [0.1, 2.87, 11.34], [-1.15, 3.58, 11.34], [-0.02, 2.89, 8.14], [-1.27, 3.61, 14.55], [-0.04, 2.72, 17.93], [-1.2, 3.58, 17.88], [-0.02, 2.89, 14.5], [-2.52, 5.78, 8.1], [-1.14, 5.03, 11.36], [-2.39, 5.74, 11.4], [-1.27, 5.05, 8.12], [-2.52, 5.77, 14.63], [-1.19, 5.02, 17.88], [-2.43, 5.76, 17.86], [-1.27, 5.05, 14.59], [-3.76, 7.95, 8.1], [-2.38, 7.18, 11.44], [-3.63, 7.9, 11.47], [-2.52, 7.22, 8.09], [-3.77, 7.94, 14.67], [-2.42, 7.2, 17.87], [-3.67, 7.93, 17.87], [-2.52, 7.21, 14.67], [-4.98, 10.16, 8.36], [-3.62, 9.34, 11.57], [-4.87, 10.04, 11.58], [-3.75, 9.38, 8.12], [-5.02, 10.1, 14.66], [-3.66, 9.37, 17.87], [-4.91, 10.1, 17.86], [-3.77, 9.38, 14.68], [1.23, 3.61, 8.14], [2.6, 2.89, 11.36], [1.35, 3.6, 11.33], [2.48, 2.89, 8.16], [1.24, 3.62, 14.49], [2.56, 2.81, 18.02], [1.25, 3.46, 17.96], [2.49, 2.93, 14.46], [-0.02, 5.77, 8.12], [1.36, 5.04, 11.34], [0.11, 5.75, 11.35], [1.23, 5.05, 8.14], [-0.02, 5.78, 14.58], [1.28, 4.94, 17.92], [0.06, 5.72, 17.89], [1.23, 5.06, 14.52], [-1.27, 7.94, 8.1], [0.11, 7.2, 11.39], [-1.14, 7.91, 11.44], [-0.02, 7.21, 8.12], [-1.27, 7.94, 14.67], [0.07, 7.17, 17.88], [-1.17, 7.91, 17.87], [-0.02, 7.22, 14.63], [-2.51, 10.1, 8.08], [-1.14, 9.35, 11.48], [-2.39, 10.07, 11.56], [-1.26, 9.38, 8.09], [-2.52, 10.1, 14.69], [-1.17, 9.36, 17.88], [-2.41, 10.09, 17.88], [-1.27, 9.38, 14.69], [-3.77, 12.26, 14.67], [-2.4, 11.54, 17.87], [-3.64, 12.28, 17.85], [-2.52, 11.54, 14.68], [-3.76, 12.28, 21.0], [-2.43, 11.51, 24.5], [-3.69, 12.22, 24.51], [-2.51, 11.55, 21.07], [2.48, 5.77, 8.14], [3.87, 5.07, 11.35], [2.61, 5.77, 11.34], [3.73, 5.05, 8.15], [2.48, 5.78, 14.55], [3.8, 5.0, 17.94], [2.54, 5.7, 17.91], [3.74, 5.07, 14.52], [1.23, 7.94, 8.12], [2.61, 7.21, 11.35], [1.36, 7.92, 11.38], [2.48, 7.21, 8.12], [1.23, 7.94, 14.63], [2.55, 7.15, 17.88], [1.32, 7.9, 17.88], [2.48, 7.22, 14.6], [-0.02, 10.1, 8.11], [1.35, 9.37, 11.39], [0.1, 10.08, 11.43], [1.23, 9.38, 8.12], [-0.02, 10.1, 14.67], [1.33, 9.35, 17.88], [0.08, 10.08, 17.88], [1.23, 9.38, 14.65], [-1.27, 12.25, 14.65], [0.09, 11.53, 17.88], [-1.15, 12.27, 17.87], [-0.02, 11.54, 14.65], [-1.27, 12.27, 21.09], [0.07, 11.52, 24.41], [-1.18, 12.24, 24.43], [-0.02, 11.55, 21.12], [-2.52, 14.42, 14.61], [-1.14, 13.72, 17.87], [-2.37, 14.47, 17.84], [-1.28, 13.69, 14.61], [-2.51, 14.44, 21.07], [-1.19, 13.68, 24.39], [-2.44, 14.39, 24.39], [-1.27, 13.71, 21.09], [3.72, 7.93, 8.09], [5.15, 7.28, 11.35], [3.87, 7.95, 11.36], [4.97, 7.21, 8.08], [3.73, 7.94, 14.61], [5.06, 7.18, 17.86], [3.81, 7.89, 17.86], [4.98, 7.22, 14.6], [2.47, 10.1, 8.11], [3.84, 9.39, 11.37], [2.59, 10.1, 11.37], [3.72, 9.38, 8.08], [2.48, 10.1, 14.64], [3.82, 9.34, 17.85], [2.58, 10.07, 17.87], [3.73, 9.38, 14.63], [1.23, 12.26, 14.62], [2.59, 11.52, 17.89], [1.34, 12.25, 17.89], [2.48, 11.54, 14.63], [1.23, 12.27, 21.12], [2.56, 11.54, 24.37], [1.31, 12.25, 24.37], [2.48, 11.54, 21.12], [-0.03, 14.4, 14.57], [1.35, 13.7, 17.9], [0.11, 14.45, 17.88], [1.23, 13.7, 14.59], [-0.02, 14.43, 21.12], [1.31, 13.7, 24.36], [0.06, 14.41, 24.36], [1.23, 13.71, 21.13], [-1.29, 16.58, 14.53], [0.13, 15.91, 17.81], [-1.08, 16.72, 17.84], [-0.04, 15.84, 14.51], [-1.27, 16.6, 21.11], [0.07, 15.85, 24.35], [-1.18, 16.56, 24.34], [-0.02, 15.87, 21.12], [4.95, 10.1, 8.04], [6.41, 9.55, 11.39], [5.08, 10.12, 11.38], [6.19, 9.37, 7.99], [4.98, 10.1, 14.63], [6.33, 9.35, 17.84], [5.07, 10.07, 17.84], [6.23, 9.38, 14.63], [3.73, 12.26, 14.62], [5.09, 11.51, 17.85], [3.84, 12.23, 17.89], [4.98, 11.54, 14.62], [3.73, 12.27, 21.11], [5.03, 11.56, 24.37], [3.8, 12.27, 24.36], [4.97, 11.54, 21.06], [2.48, 14.42, 14.59], [3.85, 13.67, 17.91], [2.61, 14.39, 17.94], [3.73, 13.71, 14.6], [2.48, 14.43, 21.14], [3.81, 13.71, 24.36], [2.56, 14.42, 24.35], [3.73, 13.71, 21.13], [1.21, 16.52, 14.57], [2.62, 15.82, 17.89], [1.4, 16.55, 17.7], [2.47, 15.87, 14.59], [1.23, 16.6, 21.13], [2.57, 15.87, 24.36], [1.32, 16.58, 24.36], [2.48, 15.87, 21.15]]}}, "run_times": ["r²SCAN+rVV10 relaxation of the crystal's own cell in VASP (4 atoms): 203 s on 16 vCPUs (Intel Xeon).", "r²SCAN relaxation in VASP (192 atoms): 272 s on 32 vCPUs (Intel Xeon).", "a leg of a r²SCAN trajectory in VASP, 6 runs (192 atoms): 1,211 to 2,333 s each on 32 vCPUs (AMD EPYC, Intel Xeon).", "r²SCAN relaxation after a trajectory, in VASP (192 atoms): 441 s on 32 vCPUs (AMD EPYC).", "single points in VASP (r²SCAN, PBEsol, RPBE), 3 runs (192 atoms): 157 to 164 s each on 32 vCPUs (AMD EPYC).", "single point in VASP (r²SCAN), 4 runs (192 atoms): 339 to 1,038 s each on 32 vCPUs (AMD EPYC).", "single points in VASP (r²SCAN, HSE06), 3 runs (192 atoms): 625 to 717 s each on 32 vCPUs (AMD EPYC).", "r²SCAN single point in VASP, with Bader's charges by critic2 (192 atoms): 228 s on 32 vCPUs (AMD EPYC)."]}